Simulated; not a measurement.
{"formula": "BaTi2O5", "space_group": "C2", "property": "pair of antisites", "of": {"defect": "Ba and Ti on each other's sites", "ends_as": "another defect, in which an exchanged atom lies far from the site that it was given", "charge": 0}, "method": {"name": "r²SCAN supercell, relaxed in a fixed cell", "program": "dft", "known_error": "It wasn't checked against measurement; in seven tests a larger cell changed it by up to 0.34 eV, and may change it by more where the two atoms aren't neighbours or leave their sites."}, "notes": ["Two nearby atoms of unlike elements, from among Ba and Ti, were exchanged in a supercell of 72 atoms that repeats every 10.3 Å, and all atoms were relaxed in the fixed cell.", "Only the neutral defect was calculated, though in a crystal with a gap a charged one may cost less.", "An element's sites are numbered in the order in which the structure lists them.", "The remaining notes are on the crystal's structure and ground state.", "The gap in r²SCAN is typically 20 to 30% too narrow, by our tests."], "caution": "Some of these results are doubtful; see the notes after them.", "values": {"energy_to_exchange_two_nearby_atoms_eV": 3.91}, "structure": {"cell": {"a": 16.902, "b": 3.926, "c": 9.475, "beta": 102.98}, "sites": [["Ba", "2a", 0, 0, 0], ["Ba", "4c", 0.1317, 0.9979, 0.4836], ["Ti", "4c", 0.0387, 0.4714, 0.7095], ["Ti", "4c", 0.1665, 0.5054, 0.1955], ["Ti", "4c", 0.2064, 0.5098, 0.8729], ["O", "2b", 0, 0.51, 0.5], ["O", "4c", 0.035, 0.0162, 0.7093], ["O", "4c", 0.0577, 0.5111, 0.2111], ["O", "4c", 0.1084, 0.5051, 0.9263], ["O", "4c", 0.1525, 0.5059, 0.6858], ["O", "4c", 0.1753, 0.0065, 0.1627], ["O", "4c", 0.2109, 0.5032, 0.3776], ["O", "4c", 0.2352, 0.0073, 0.8991]], "relaxed_in": "r²SCAN", "starting_structure": "a measured one from the Crystallography Open Database"}, "ground_state": {"method": "r²SCAN", "program": "dft", "energy_above_hull_meV_per_atom": 5, "magnetic_order": "none"}, "notes_on_the_results": {"notes": ["The cheapest pair is Ba2–Ti2 (3.53 Å), whose exchange takes 3.91 eV.", "The exchanged Ti ends 1.1 Å and the exchanged Ba ends 1.1 Å from the site that it was given, so the energy is that of what the swap turns into, and not of a plain pair of antisites. The distances that shorten by 0.4 Å or more, to under 3.6 Å, are 1 O–Ti from 2.71 to 1.68 Å, 3 O–Ti from 2.69 to 1.88 Å, 1 Ba–Ba from 4.03 to 3.50 Å, 1 O–Ti from 2.52 to 1.96 Å, 1 Ba–Ti from 3.93 to 3.46 Å, 1 Ba–Ti from 4.40 to 3.53 Å and 18 more, which may include new bonds. Besides, 1 Ti, 1 Ba and 1 O move by 1.1 to 2.4 Å.", "The crystal's gap in r²SCAN is 2.57 eV, and the swap leaves no level deep in it, and no free electrons or holes.", "A learned potential (PET-OMat) gave DFT its first guesses, and found no other low minimum by pushing the atoms around this pair, leaving aside any in which it goes back. Also relaxed: Ba2–Ti1 (3.57 Å), 0.05 eV higher; Ba2–Ti2 (3.50 Å), 0.08 eV higher; Ba2–Ti3 (4.10 Å) from its first guess, 0.24 eV higher; Ba2–Ti3 (4.10 Å) from a pushed guess, 0.55 eV higher; Ba2–Ti3 (4.14 Å), 0.92 eV higher. Further pairs were relaxed only with that potential, which puts Ba2–Ti1 (3.68 Å), Ba1–Ti3 (4.42 Å), Ba1–Ti1 (3.62 Å) and 7 more higher, though it can misrank them."]}, "run_times": {"this_property": ["The learned potential PET-OMat, relaxations of a supercell with an antisite pair (72 atoms, 15 defect positions): 2.7 min on 16 vCPUs (AMD EPYC).", "r²SCAN relaxation in a fixed cell, 7 runs (72 atoms, 8 k-points): from 25 s (6 steps) to 61 s (13 steps) on 16 vCPUs, summing to 4.8 min.", "r²SCAN single point, 16 runs: from 15 s (24 atoms, 81 k-points) to 60 s (72 atoms, 3×3×3 k-mesh) on 16 vCPUs, summing to 10 min.", "r²SCAN single point (24 atoms, 24 k-points): 15 s on 4 vCPUs (AMD EPYC).", "Together these used 4.8 vCPU-hours.", "Its runs, timed or not, include those on the perfect crystal."]}}